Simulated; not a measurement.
{"formula": "Ca2Cu4SnGe3", "space_group": "P-4m2", "property": "Mössbauer parameters", "of": {"nucleus": "119Sn"}, "method": {"name": "r²SCAN", "program": "dft", "known_error": "In our tests its isomer shifts missed 27 measured ones by 0.12 mm/s on average, and its splittings were typically a quarter off, and too large for tin(II)."}, "notes": ["The parameters are for atoms at rest. Velocities are for the γ ray of 23.87 keV. The splitting has the sign of eQVzz, for the excited level's tabulated quadrupole moment Q of −132 mb (Stone, IAEA, INDC(NDS)-0833, 2021).", "The isomer shift is against CaSnO₃ or SnO₂, from the density at the nucleus by a straight line that is fitted to the measured shifts of 27 sites. How well it ranks similar crystals hasn't been tested.", "Spin–orbit coupling is left out, which can move the gradients at and beside Sn. In our tests it moved some heavy elements' by next to nothing, and Bi's in Bi₂Se₃ by over half."], "values": {"sites": {"Sn": {"isomer_shift_mm_per_s": 1.93, "quadrupole_splitting_mm_per_s": 1.35, "Vzz_1e21_V_per_m2": -16.3, "asymmetry": 0, "Vzz_axis": "along c"}}}, "structure": {"cell": {"a": 4.176, "c": 10.411}, "sites": [["Ca", "2g", 0, 0.5, 0.2331], ["Cu", "1a", 0, 0, 0], ["Cu", "1b", 0.5, 0.5, 0], ["Cu", "2g", 0, 0.5, 0.647], ["Sn", "1c", 0.5, 0.5, 0.5], ["Ge", "1d", 0, 0, 0.5], ["Ge", "2g", 0, 0.5, 0.8754]], "relaxed_in": "r²SCAN", "starting_structure": "a calculated one from the Alexandria database"}, "ground_state": {"method": "r²SCAN", "program": "dft", "energy_above_hull_meV_per_atom": 47, "magnetic_order": "none"}, "notes_on_the_results": {"notes": ["By Löwdin's projections, Sn's valence shell holds 1.45 s and 2.94 p electrons, of which the p orbital along the axis of Vzz holds 1.20 electrons, and the two across it 0.87 each on average. These counts move charge from anions to cations, so they compare only between sites with like neighbours, and to about 0.03 electron. In our tests such counts followed large changes of a gradient, but not always those of about 10%. In a few test crystals an s electron was worth about +3.6 mm/s of shift, and a p electron −0.4."]}, "run_times": {"this_property": ["r²SCAN single point with electric field gradients (10 atoms, 2,250 k-points): 50 s on 16 vCPUs (AMD EPYC).", "r²SCAN single point with electric field gradients (10 atoms, 968 k-points): 56 s on 4 vCPUs (AMD EPYC).", "r²SCAN single point (10 atoms, 486 k-points): 67 s on 4 vCPUs (AMD EPYC).", "Together these used 22 vCPU-minutes."]}}